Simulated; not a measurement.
{"material": "TaAl₃ on β-Ga₂O₃(100)", "family": "contacts to zinc oxide and gallium oxide", "design": {"semiconductor": "beta-Ga2O3", "face": "(100)", "contact": "TaAl3"}, "name": "TaAl₃ on β-Ga₂O₃(100)", "semiconductor": "beta-Ga2O3", "semiconductor_face": "(100)", "contact": "TaAl3", "contact_structure": "relaxed from COD 4312726", "contact_space_group": "I4/mmm", "spin": "none, so any magnetic order is left out", "terminating_element": null, "segregated_element": null, "method": "Periodic cells of alternating semiconductor and contact, each with two interfaces and its own orientation of the contact, which takes the strain. The learned potential PET-MAD chose each cell's endings and arrangement. The DFT code then relaxed all but the semiconductor's middle in r²SCAN (PAW, 480 eV). A barrier joins r²SCAN's Fermi level to the bulk's HSE06 band edges through the electrostatic potential in that middle. It and the interface energy are means of the cell's two interfaces. The interface energy is against the bulk semiconductor and the strained contact, whose strain energy is the learned potential's, at the chemical potentials given, which are in the middle of any range that is left free, and against the pure element for any added atoms. That with no reservoir has each cell at the potentials that favour it least, of those that the two crystals allow. A relaxation has settled once its forces are under 0.12 eV/Å and the next step promises under 0.03 eV, or once they are under 0.35 eV/Å and two steps have gained under 0.03 eV.", "check_against_measurements": {"summary": "This method failed its comparison with measurements on such contacts. Against published electron barriers of 28 contacts on ZnO and β-Ga₂O₃, it was 0.57 eV off (root mean square), and 0.28 eV too low on average. The difference between two contacts was 0.75 eV off, which is worse than the 0.25 eV of predicting none, as it makes barriers vary with the metal far more than measured ones do. Compounds and interface energies are unchecked. That comparison came before the search was made to favour stoichiometric faces, and a rerun of most of its cases was still worse than predicting none. The calculated gaps of ZnO and β-Ga₂O₃ are only 2.50 and 4.19 eV, against a measured 3.35 (as quoted in Allen's thesis, University of Canterbury, 2008) and 4.88 (as quoted by Mock et al., Physical Review B 96, 245205, 2017), so hole barriers are probably too low. So these values are this method's, and aren't known to be a real contact's.", "properties": {}}, "notes": ["every interface is clean and at 0 K; the search lets the outer 3 to 4 Å of each crystal mix, which for a reactive metal can take up most or all of the contact, as that may be only 11 Å thick", "the search is short and can miss the lowest arrangement, and the barriers have no image lowering or band bending", "the k-mesh is shifted to leave out the zone's centre, so states at a band's very edge aren't sampled; a negative barrier means that the Fermi level lies in the band, and its size is rough", "in choosing the cells, any more or less O than a stoichiometric face has was priced at whichever end of the semiconductor's range of chemical potentials favours it least"], "caution": "Some of these results are doubtful; see the notes after them.", "electron_barrier_eV": -0.12, "hole_barrier_eV": 4.3, "hse06_band_gap_eV": 4.19, "interface_energy_J_per_m2": -2.63, "interface_energy_with_no_reservoir_J_per_m2": 0.02, "values_are": "means over the cells", "cells_without_a_result": 0, "barrier_standard_error_eV": 0.27, "barrier_standard_error_is": "from the 0.27 eV by which such a contact's cells usually scatter", "chemical_potentials_against_the_elements_eV": {"Ga": -2.61, "O": -1.74, "Ta": -0.74, "Al": -0.25}, "cells": [{"contact_face": "(001)", "contact_strains_percent": [0.2, -4.2], "area_angstrom2": 70.6, "formula": "Al55Ga62O105Ta15", "electron_barrier_eV": -0.12, "hole_barrier_eV": 4.3, "interface_energy_J_per_m2": -2.63, "rough_electron_barriers_at_the_semiconductors_upper_and_lower_faces_from_the_field_in_its_middle_eV": [-0.3, 0.07], "k_mesh": [4, 4, 1], "largest_force_eV_per_angstrom": 0.095, "relaxation_settled": true, "thickest_mixed_layer_angstrom": 1.9, "contact_atoms": 70, "contact_atoms_over_3.6_angstrom_from_the_semiconductors": 41, "structure_from_the_learned_potential": {"lattice_angstrom": [[6.077, 5.808, 0.0], [-6.077, 5.808, 0.0], [0.084, -0.194, 40.832]], "species": ["Al", "Al", "Ta", "Ta", "Ta", "Ta", "Al", "Al", "Al", "Ta", "Al", "Al", "Al", "Al", "Al", "Al", "Al", "Al", "O", "O", "O", "O", "O", "O", "O", "O", "Al", "Ga", "Al", "Ga", "Ga", "Ga", "Ga", "O", "O", "O", "O", "O", "O", "O", "O", "Ga", "Ga", "Ga", "Ga", "Ga", "Ga", "Ga", "Ga", "O", "O", "O", "O", "O", "O", "O", "O", "O", "O", "O", "O", "O", "O", "O", "O", "Ga", "Ga", "Ga", "Ga", "Ga", "Ga", "Ga", "Ga", "O", "O", "O", "O", "O", "O", "O", "O", "Ga", "Ga", "Ga", "Ga", "Ga", "Ga", "Ga", "Ga", "O", "O", "O", "O", "O", "O", "O", "O", "O", "O", "O", "O", "O", "O", "O", "O", "Ga", "Ga", "Ga", "Ga", "Ga", "Ga", "Ga", "Ga", "O", "O", "O", "O", "O", "O", "O", "O", "Ga", "Ga", "Ga", "Ga", "Ga", "Ga", "Ga", "Ga", "O", "O", "O", "O", "O", "O", "O", "O", "O", "O", "O", "O", "O", "O", "O", "Ga", "Ga", "Ga", "O", "Ga", "Ga", "Ga", "Ga", "Ga", "O", "O", "O", "O", "O", "O", "O", "O", "Ga", "Ga", "Ga", "Ga", "Ga", "Ga", "Ga", "O", "O", "O", "Ga", "O", "O", "O", "O", "O", "Al", "O", "Al", "Al", "O", "O", "O", "O", "O", "O", "O", "O", "Al", "Al", "Al", "Ga", "Al", "Al", "Al", "Al", "Ta", "Al", "Al", "Ta", "Al", "Ta", "Al", "Al", "Ta", "Ta", "Al", "Al", "Al", "Al", "Al", "Al", "Al", "Al", "Al", "Al", "Ta", "Ta", "Ta", "Ta", "Ta", "Al", "Al", "Al", "Al", "Al", "Al", "Al", "Al", "Al", "Al", "Al", "Al", "Al", "Al", "Al"], "cartesian_positions_angstrom": [[-5.224, 6.078, -15.129], [-1.636, 4.944, -15.072], [-2.831, 7.246, -15.065], [2.051, 9.535, -15.037], [0.788, 6.117, -15.009], [4.486, 4.942, -14.986], [-0.441, 8.418, -14.944], [3.263, 7.232, -14.934], [2.131, 3.796, -14.776], [-0.342, 2.659, -14.843], [0.392, 10.172, -13.022], [1.39, 7.722, -12.943], [-0.973, 0.929, -12.928], [-1.348, 6.697, -12.875], [-2.173, 3.512, -12.873], [1.682, 1.543, -12.853], [0.455, 4.548, -12.788], [3.451, 4.821, -12.369], [-5.56, 5.985, -12.158], [-1.109, 5.039, -11.862], [3.977, 6.409, -11.545], [1.787, 4.668, -11.511], [-4.118, 7.541, -11.097], [1.363, 7.556, -11.059], [-1.393, 7.375, -11.034], [-1.778, 9.794, -10.852], [-0.117, 8.711, -10.774], [-3.399, 3.379, -10.756], [-2.809, 8.362, -10.396], [-4.52, 5.683, -10.293], [1.6, 5.927, -10.103], [-1.415, 5.653, -10.046], [4.572, 5.736, -9.913], [0.083, 0.087, -9.122], [0.097, 5.825, -9.074], [-2.948, 5.98, -9.111], [3.025, 5.853, -8.978], [-0.053, 2.952, -8.97], [-0.06, 8.713, -8.946], [2.984, 8.658, -8.938], [3.03, 2.935, -8.74], [-1.514, 2.923, -7.918], [1.378, 2.947, -7.87], [1.488, 8.741, -7.848], [-1.501, 8.755, -7.716], [-3.038, 5.775, -7.088], [0.029, 0.011, -7.068], [0.006, 5.72, -7.034], [3.022, 5.761, -7.015], [-4.562, 4.573, -7.075], [-1.545, 4.565, -7.076], [4.598, 4.609, -7.034], [1.516, 4.542, -6.963], [4.544, 7.156, -6.918], [-4.56, 7.152, -6.916], [1.493, 7.155, -6.907], [-1.484, 7.136, -6.887], [-3.042, 5.957, -5.091], [0.003, 0.156, -5.074], [-0.002, 5.959, -5.065], [3.038, 5.965, -5.066], [-3.038, 8.578, -4.931], [0.0, 2.77, -4.931], [0.0, 8.578, -4.931], [3.038, 8.578, -4.931], [-1.519, 7.369, -4.864], [1.519, 1.561, -4.864], [1.519, 7.369, -4.864], [-1.519, 1.561, -4.864], [-3.038, 4.38, -4.054], [0.0, 10.188, -4.054], [0.0, 4.38, -4.054], [3.038, 4.38, -4.054], [-1.519, 4.423, -3.02], [-4.557, 4.423, -3.02], [1.519, 4.423, -3.02], [4.557, 4.423, -3.02], [-1.519, 7.234, -2.931], [-4.557, 7.234, -2.931], [1.519, 7.234, -2.931], [4.557, 7.234, -2.931], [0.0, 7.276, -1.897], [-3.038, 7.276, -1.897], [3.038, 7.276, -1.897], [0.0, 1.469, -1.897], [-1.519, 4.288, -1.087], [1.519, 10.096, -1.087], [1.519, 4.288, -1.087], [-1.519, 10.096, -1.087], [0.0, 3.079, -1.02], [-3.038, 3.079, -1.02], [3.038, 3.079, -1.02], [0.0, 8.886, -1.02], [0.0, 5.69, -0.913], [-3.038, 5.69, -0.913], [3.038, 5.69, -0.913], [0.0, 11.498, -0.913], [-1.519, 4.504, 0.913], [-4.557, 4.504, 0.913], [1.519, 4.504, 0.913], [4.557, 4.504, 0.913], [-1.519, 7.116, 1.02], [-4.557, 7.116, 1.02], [1.519, 7.116, 1.02], [4.557, 7.116, 1.02], [0.0, 5.907, 1.087], [-3.038, 5.907, 1.087], [3.038, 5.907, 1.087], [0.0, 0.099, 1.087], [-1.519, 2.918, 1.897], [1.519, 8.726, 1.897], [1.519, 2.918, 1.897], [-1.519, 8.726, 1.897], [0.0, 2.961, 2.931], [-3.038, 2.961, 2.931], [3.038, 2.961, 2.931], [0.0, 8.769, 2.931], [0.0, 5.772, 3.02], [-3.038, 5.772, 3.02], [3.038, 5.772, 3.02], [0.0, 11.58, 3.02], [1.519, 5.814, 4.054], [-1.519, 5.814, 4.054], [4.557, 5.814, 4.054], [-4.557, 5.814, 4.054], [0.0, 2.826, 4.864], [3.038, 8.634, 4.864], [-3.038, 8.634, 4.864], [0.0, 8.634, 4.864], [1.519, 1.616, 4.931], [-1.519, 1.616, 4.931], [-1.519, 7.424, 4.931], [1.519, 7.424, 4.931], [1.518, 4.234, 5.086], [-1.523, 4.24, 5.088], [-1.517, 10.035, 5.071], [1.522, 10.044, 5.088], [-0.008, 3.061, 6.905], [-3.038, 3.055, 6.911], [-0.011, 8.839, 6.935], [3.06, 3.039, 6.932], [-0.01, 11.43, 6.987], [3.04, 5.619, 6.998], [-0.012, 5.648, 7.069], [1.513, 4.44, 7.045], [-4.563, 4.436, 7.05], [4.557, 4.412, 7.039], [-3.026, 5.632, 7.099], [-1.516, 4.442, 7.059], [3.02, 7.251, 7.77], [-0.003, 1.443, 7.763], [-0.03, 7.265, 7.91], [-2.969, 7.269, 7.897], [1.502, 1.517, 8.827], [4.547, 7.215, 8.84], [1.552, 7.25, 8.896], [1.472, 10.118, 9.033], [1.534, 4.367, 9.04], [-1.502, 7.327, 9.048], [-1.52, 10.192, 9.085], [-1.506, 4.274, 9.087], [-3.074, 4.418, 10.025], [3.036, 4.437, 10.05], [-0.01, 10.073, 10.102], [0.029, 4.362, 10.093], [-4.539, 7.328, 10.666], [-1.586, 1.715, 10.651], [1.461, 7.366, 10.763], [-3.086, 6.056, 10.873], [-0.031, 2.69, 10.982], [2.968, 8.58, 11.008], [-1.415, 7.075, 11.062], [-0.001, 8.521, 11.096], [-5.951, 5.892, 11.119], [0.148, 5.942, 11.066], [2.752, 2.966, 11.162], [3.171, 6.012, 11.206], [-5.674, 6.07, 12.865], [-1.914, 7.296, 12.907], [-3.123, 8.598, 12.941], [3.471, 5.758, 12.987], [-4.518, 7.295, 13.206], [4.194, 4.157, 13.21], [4.906, 6.665, 13.487], [0.858, 10.558, 13.899], [2.135, 6.409, 13.906], [1.892, 3.633, 14.142], [-0.493, 5.188, 14.17], [-0.039, 8.066, 14.517], [-1.326, 6.717, 14.487], [-0.659, 9.759, 14.608], [1.14, 5.081, 14.794], [-1.61, 3.558, 14.994], [1.488, 2.066, 15.044], [-3.778, 4.948, 15.085], [4.997, 6.59, 15.346], [1.612, 7.67, 15.194], [-2.81, 7.01, 17.132], [-0.397, 8.209, 16.946], [2.171, 3.656, 17.103], [-0.284, 2.446, 17.233], [-5.188, 5.851, 17.219], [4.591, 4.754, 17.294], [3.348, 7.042, 17.324], [-1.495, 4.763, 17.347], [2.132, 9.333, 17.366], [0.927, 5.942, 17.397], [0.324, 4.164, 19.41], [5.192, 6.483, 19.4], [-2.13, 8.796, 19.326], [-3.36, 5.315, 19.392], [1.516, 7.643, 19.444], [2.749, 5.316, 19.417], [1.534, 1.841, 19.347], [0.287, 9.943, 19.378], [-0.909, 6.5, 19.391], [-2.117, 2.992, 19.424], [-0.318, 8.226, 21.557], [-1.517, 4.74, 21.568], [3.362, 7.068, 21.588], [2.129, 3.575, 21.571], [-5.166, 5.914, 21.551], [0.921, 5.905, 21.568], [-0.294, 2.424, 21.563], [4.555, 4.735, 21.54], [-2.734, 7.065, 21.509], [2.118, 9.382, 21.546], [-0.912, 6.496, 23.688], [-2.13, 2.983, 23.719], [2.732, 5.314, 23.738], [1.545, 1.867, 23.71], [0.303, 9.946, 23.68], [1.522, 7.632, 23.711], [0.31, 4.163, 23.729], [5.172, 6.485, 23.718], [-2.126, 8.816, 23.708], [-3.335, 5.318, 23.665]]}, "structure_relaxed_in_r2scan": {"lattice_angstrom": [[6.077, 5.808, 0.0], [-6.077, 5.808, 0.0], [0.031, -0.245, 40.792]], "species": ["Al", "Al", "Ta", "Ta", "Ta", "Ta", "Al", "Al", "Al", "Ta", "Al", "Al", "Al", "Al", "Al", "Al", "Al", "Al", "O", "O", "O", "O", "O", "O", "O", "O", "Al", "Ga", "Al", "Ga", "Ga", "Ga", "Ga", "O", "O", "O", "O", "O", "O", "O", "O", "Ga", "Ga", "Ga", "Ga", "Ga", "Ga", "Ga", "Ga", "O", "O", "O", "O", "O", "O", "O", "O", "O", "O", "O", "O", "O", "O", "O", "O", "Ga", "Ga", "Ga", "Ga", "Ga", "Ga", "Ga", "Ga", "O", "O", "O", "O", "O", "O", "O", "O", "Ga", "Ga", "Ga", "Ga", "Ga", "Ga", "Ga", "Ga", "O", "O", "O", "O", "O", "O", "O", "O", "O", "O", "O", "O", "O", "O", "O", "O", "Ga", "Ga", "Ga", "Ga", "Ga", "Ga", "Ga", "Ga", "O", "O", "O", "O", "O", "O", "O", "O", "Ga", "Ga", "Ga", "Ga", "Ga", "Ga", "Ga", "Ga", "O", "O", "O", "O", "O", "O", "O", "O", "O", "O", "O", "O", "O", "O", "O", "Ga", "Ga", "Ga", "O", "Ga", "Ga", "Ga", "Ga", "Ga", "O", "O", "O", "O", "O", "O", "O", "O", "Ga", "Ga", "Ga", "Ga", "Ga", "Ga", "Ga", "O", "O", "O", "Ga", "O", "O", "O", "O", "O", "Al", "O", "Al", "Al", "O", "O", "O", "O", "O", "O", "O", "O", "Al", "Al", "Al", "Ga", "Al", "Al", "Al", "Al", "Ta", "Al", "Al", "Ta", "Al", "Ta", "Al", "Al", "Ta", "Ta", "Al", "Al", "Al", "Al", "Al", "Al", "Al", "Al", "Al", "Al", "Ta", "Ta", "Ta", "Ta", "Ta", "Al", "Al", "Al", "Al", "Al", "Al", "Al", "Al", "Al", "Al", "Al", "Al", "Al", "Al", "Al"], "cartesian_positions_angstrom": [[-5.207, 6.122, -15.114], [-1.586, 4.999, -15.062], [-2.816, 7.283, -14.962], [2.088, 9.597, -14.963], [0.82, 6.179, -14.921], [4.516, 4.99, -14.938], [-0.414, 8.473, -14.948], [3.287, 7.287, -14.892], [2.128, 3.841, -14.848], [-0.318, 2.694, -14.745], [0.316, 10.19, -12.984], [1.372, 7.824, -12.88], [-0.954, 0.995, -12.866], [-1.301, 6.765, -12.839], [-2.135, 3.604, -12.836], [1.682, 1.517, -12.798], [0.48, 4.551, -12.79], [3.435, 4.884, -12.45], [-5.588, 5.963, -12.076], [-1.072, 5.081, -11.869], [3.947, 6.447, -11.535], [1.818, 4.651, -11.492], [-4.132, 7.519, -11.028], [1.401, 7.585, -10.973], [-1.414, 7.378, -10.934], [-1.754, 9.819, -10.846], [-0.113, 8.686, -10.746], [-3.345, 3.444, -10.692], [-2.828, 8.426, -10.421], [-4.538, 5.678, -10.246], [1.598, 5.926, -10.1], [-1.451, 5.621, -10.041], [4.552, 5.737, -9.942], [0.034, 0.097, -9.071], [0.086, 5.795, -9.057], [-2.947, 5.95, -9.014], [3.022, 5.845, -8.955], [-0.046, 2.939, -8.912], [-0.057, 8.729, -8.907], [2.989, 8.67, -8.862], [3.03, 2.929, -8.732], [-1.514, 2.929, -7.885], [1.394, 2.941, -7.847], [1.48, 8.746, -7.829], [-1.507, 8.753, -7.719], [-3.038, 5.756, -7.08], [0.015, -0.001, -7.072], [0.008, 5.717, -7.045], [3.024, 5.755, -7.016], [-4.577, 4.563, -7.007], [-1.532, 4.552, -6.99], [4.584, 4.587, -6.968], [1.522, 4.538, -6.926], [4.54, 7.151, -6.874], [-4.564, 7.148, -6.874], [1.488, 7.151, -6.875], [-1.482, 7.141, -6.852], [-3.042, 5.965, -5.054], [-0.001, 0.163, -5.04], [0.0, 5.966, -5.034], [3.033, 5.972, -5.035], [-3.038, 8.578, -4.931], [0.0, 2.77, -4.931], [0.0, 8.578, -4.931], [3.038, 8.578, -4.931], [-1.519, 7.369, -4.864], [1.519, 1.561, -4.864], [1.519, 7.369, -4.864], [-1.519, 1.561, -4.864], [-3.038, 4.38, -4.054], [0.0, 10.188, -4.054], [0.0, 4.38, -4.054], [3.038, 4.38, -4.054], [-1.519, 4.423, -3.02], [-4.557, 4.423, -3.02], [1.519, 4.423, -3.02], [4.557, 4.423, -3.02], [-1.519, 7.234, -2.931], [-4.557, 7.234, -2.931], [1.519, 7.234, -2.931], [4.557, 7.234, -2.931], [0.0, 7.276, -1.897], [-3.038, 7.276, -1.897], [3.038, 7.276, -1.897], [0.0, 1.469, -1.897], [-1.519, 4.288, -1.087], [1.519, 10.096, -1.087], [1.519, 4.288, -1.087], [-1.519, 10.096, -1.087], [0.0, 3.079, -1.02], [-3.038, 3.079, -1.02], [3.038, 3.079, -1.02], [0.0, 8.886, -1.02], [0.0, 5.69, -0.913], [-3.038, 5.69, -0.913], [3.038, 5.69, -0.913], [0.0, 11.498, -0.913], [-1.519, 4.504, 0.913], [-4.557, 4.504, 0.913], [1.519, 4.504, 0.913], [4.557, 4.504, 0.913], [-1.519, 7.116, 1.02], [-4.557, 7.116, 1.02], [1.519, 7.116, 1.02], [4.557, 7.116, 1.02], [0.0, 5.907, 1.087], [-3.038, 5.907, 1.087], [3.038, 5.907, 1.087], [0.0, 0.099, 1.087], [-1.519, 2.918, 1.897], [1.519, 8.726, 1.897], [1.519, 2.918, 1.897], [-1.519, 8.726, 1.897], [0.0, 2.961, 2.931], [-3.038, 2.961, 2.931], [3.038, 2.961, 2.931], [0.0, 8.769, 2.931], [0.0, 5.772, 3.02], [-3.038, 5.772, 3.02], [3.038, 5.772, 3.02], [0.0, 11.58, 3.02], [1.519, 5.814, 4.054], [-1.519, 5.814, 4.054], [4.557, 5.814, 4.054], [-4.557, 5.814, 4.054], [0.0, 2.826, 4.864], [3.038, 8.634, 4.864], [-3.038, 8.634, 4.864], [0.0, 8.634, 4.864], [1.519, 1.616, 4.931], [-1.519, 1.616, 4.931], [-1.519, 7.424, 4.931], [1.519, 7.424, 4.931], [1.518, 4.226, 5.047], [-1.519, 4.231, 5.047], [-1.516, 10.028, 5.036], [1.521, 10.036, 5.048], [-0.005, 3.058, 6.869], [-3.039, 3.053, 6.87], [-0.009, 8.843, 6.894], [3.059, 3.04, 6.888], [-0.011, 11.443, 6.943], [3.045, 5.634, 6.944], [-0.002, 5.658, 7.006], [1.521, 4.447, 7.045], [-4.563, 4.444, 7.047], [4.558, 4.421, 7.047], [-3.029, 5.645, 7.015], [-1.513, 4.451, 7.056], [3.024, 7.252, 7.777], [-0.009, 1.445, 7.774], [-0.026, 7.262, 7.901], [-2.973, 7.261, 7.879], [1.507, 1.511, 8.805], [4.545, 7.227, 8.837], [1.55, 7.258, 8.877], [1.481, 10.136, 8.995], [1.552, 4.369, 9.005], [-1.506, 7.325, 8.996], [-1.517, 10.198, 9.054], [-1.505, 4.299, 9.026], [-3.063, 4.412, 10.02], [3.043, 4.428, 10.061], [0.0, 10.079, 10.088], [0.031, 4.353, 10.062], [-4.527, 7.323, 10.663], [-1.584, 1.694, 10.682], [1.468, 7.356, 10.769], [-3.065, 6.065, 10.821], [-0.018, 2.683, 10.919], [2.97, 8.582, 10.973], [-1.404, 7.066, 11.08], [-0.01, 8.507, 11.036], [-5.902, 5.876, 11.122], [0.146, 5.938, 11.006], [2.759, 2.954, 11.159], [3.175, 5.992, 11.214], [-5.662, 6.064, 12.876], [-1.906, 7.268, 12.892], [-3.1, 8.581, 12.955], [3.476, 5.736, 13.007], [-4.513, 7.297, 13.212], [4.214, 4.139, 13.195], [4.915, 6.662, 13.464], [0.838, 10.56, 13.921], [2.179, 6.428, 13.934], [1.936, 3.635, 14.165], [-0.395, 5.192, 14.071], [-0.051, 8.057, 14.495], [-1.284, 6.685, 14.478], [-0.672, 9.732, 14.639], [1.194, 5.091, 14.844], [-1.47, 3.648, 14.767], [1.508, 2.077, 15.043], [-3.754, 4.707, 15.017], [4.954, 6.604, 15.317], [1.556, 7.646, 15.224], [-2.81, 7.024, 17.086], [-0.395, 8.202, 17.104], [2.142, 3.63, 17.2], [-0.31, 2.437, 17.151], [-5.192, 5.843, 17.172], [4.561, 4.756, 17.248], [3.319, 7.054, 17.336], [-1.53, 4.753, 17.274], [2.094, 9.328, 17.371], [0.91, 5.922, 17.397], [0.289, 4.157, 19.402], [5.162, 6.48, 19.384], [-2.153, 8.795, 19.359], [-3.378, 5.324, 19.38], [1.487, 7.637, 19.444], [2.717, 5.315, 19.423], [1.508, 1.833, 19.341], [0.267, 9.957, 19.37], [-0.943, 6.484, 19.388], [-2.152, 2.994, 19.41], [-0.338, 8.22, 21.566], [-1.539, 4.736, 21.568], [3.347, 7.066, 21.591], [2.101, 3.566, 21.572], [-5.193, 5.914, 21.555], [0.901, 5.9, 21.557], [-0.319, 2.425, 21.538], [4.532, 4.732, 21.532], [-2.758, 7.058, 21.505], [2.096, 9.384, 21.524], [-0.945, 6.494, 23.705], [-2.163, 2.986, 23.72], [2.715, 5.319, 23.743], [1.52, 1.856, 23.716], [0.276, 9.943, 23.687], [1.501, 7.63, 23.723], [0.288, 4.164, 23.735], [5.14, 6.486, 23.716], [-2.16, 8.809, 23.713], [-3.365, 5.317, 23.679]]}}], "notes_on_the_results": {"notes": ["in cell 1 one or more of the contact's atoms have at least four O neighbours, as in their oxide, which the mixed layer's thickness can miss; the barrier is that of this reacted interface", "in cell 1 the two interfaces together hold much more O than the semiconductor's formula gives, as the search could add and remove atoms; a real contact with less O to draw on could have another barrier", "at electron barriers under 0.31 eV the Fermi level is inside r²SCAN's own conduction band, whose electrons may hold the barrier up", "in its cell the two crystals have mixed, so the interface isn't abrupt: the barrier there is that of the mixed layer found, and not of the contact's own crystal and face, and the interface energy includes the heat of that reaction, as far as this thin cell and short search let it go", "the search could add or remove atoms at the chemical potentials given, as if from a reservoir, and the interface energy includes what that gained; had the two crystals been their only source, with pure elements left over, the same cells would give 0.02 J/m², or less if those elements reacted in turn", "the valence edge is the highest level on the k-mesh, without spin–orbit coupling, so the gap and the hole barrier may be a little over this method's converged values"]}, "run_times": ["structure search with the learned potential PET-MAD (237 atoms): 1,373 s on 16 vCPUs (AMD EPYC).", "r²SCAN relaxation (237 atoms): 652 s on 16 vCPUs (AMD EPYC).", "r²SCAN single point (237 atoms): 3,755 s on 16 vCPUs (AMD EPYC)."]}